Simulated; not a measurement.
{"formula": "La2Ir3PdSb4", "space_group": "P-4m2", "property": "Mössbauer parameters", "of": {"nucleus": "193Ir"}, "method": {"name": "r²SCAN", "program": "dft", "known_error": "These runs use's own PAW data, which differ from the ground state's."}, "notes": ["Spin–orbit coupling is left out, which can move the gradients at and beside Ir and Sb. In our tests it moved some heavy elements' by next to nothing, and Bi's in Bi₂Se₃ by over half."], "values": {"sites": {"Ir1": {"isomer_shift_mm_per_s": -0.9, "quadrupole_splitting_mm_per_s": -2.09, "Vzz_1e21_V_per_m2": -13.5, "asymmetry": 0, "Vzz_axis": "along c"}, "Ir2": {"isomer_shift_mm_per_s": -0.03, "quadrupole_splitting_mm_per_s": -0.97, "Vzz_1e21_V_per_m2": -6.28, "asymmetry": 0.14, "Vzz_axis": "along c (towards a neighbouring Sb)"}}, "mean_isomer_shift_mm_per_s": -0.32}, "structure": {"cell": {"a": 4.63, "c": 10.339}, "sites": [["La", "2g", 0, 0.5, 0.247], ["Ir", "1a", 0, 0, 0], ["Ir", "2g", 0, 0.5, 0.6182], ["Pd", "1b", 0.5, 0.5, 0], ["Sb", "1c", 0.5, 0.5, 0.5], ["Sb", "1d", 0, 0, 0.5], ["Sb", "2g", 0, 0.5, 0.8696]], "relaxed_in": "r²SCAN", "starting_structure": "a calculated one from the Alexandria database"}, "ground_state": {"method": "r²SCAN", "program": "dft", "energy_above_hull_meV_per_atom": 8, "magnetic_order": "none"}, "notes_on_the_results": {"notes": ["The parameters are for atoms at rest. Velocities are for the γ ray of 73 keV. The splitting has the sign of eQVzz, for the ground level's tabulated quadrupole moment Q of +751 mb (Stone, IAEA, INDC(NDS)-0833, 2021). A site's number counts its element's sites in the structure's order.", "By Löwdin's projections in the DFT code, Ir1's d orbitals hold 8.26 electrons, and dxy + dx²−y² − (dxz + dyz)/2 − dz² is −0.09, with z along the axis of Vzz; Ir2's d orbitals hold 8.24 electrons, and dxy + dx²−y² − (dxz + dyz)/2 − dz² is −0.13, with z along the axis of Vzz. These counts move charge from anions to cations, so they compare only between sites with like neighbours, and to about 0.03 electron. A positive imbalance makes Vzz more positive, but uneven p orbitals, which aren't counted, often outweigh it.", "The isomer shift is against Ir metal, from the density at the nucleus by a straight line that is fitted to the measured shifts of 7 sites. So few sites make the known error itself unsure, and five of them are complex ions, which we calculated in salts of our own choice."]}, "run_times": {"this_property": ["r²SCAN single point with electric field gradients (10 atoms, 1,800 k-points): 3.4 min on 4 vCPUs (Intel Xeon).", "r²SCAN single point with electric field gradients on a coarser k-mesh as a check (10 atoms, 800 k-points): 42 s on 4 vCPUs (Intel Xeon).", "r²SCAN single point (10 atoms, 384 k-points): 40 s on 4 vCPUs (AMD EPYC).", "Together these used 19 vCPU-minutes."]}}